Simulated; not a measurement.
{"material": "amorphous SiO₂/largely crystalline HfO₂ with an oxide layer of 50% Dy and 50% Ta", "family": "dipole layers between amorphous silica and largely crystalline hafnia", "design": {"dopant": "Ta", "codopant": "Dy", "share": 50}, "added_cations_1e14_per_cm2": {"Dy": 3.63, "Ta": 3.63}, "method": "Learned potentials made this structure. NEP89 quenched the two films, and PET-MAD relaxed them, and then, with every mass set to 25 u, melted the middle of the stack at 5000 K, held it at 3200 K for 4.5 ps, cooled it to 1400 K in 9 ps and then to 100 K, and relaxed it. r²SCAN in our DFT code at 500 eV (PAW, Γ point, dipole correction) then relaxed it for up to 12 steps, towards 0.12 eV/Å. Atoms tagged 0 stayed where the potentials put them, and those tagged 2 moved as one body. The undoped stacks' and crystalline oxides' values were calculated beforehand in our DFT code, with the same PAW files. A threshold shift is the vacuum step of a blank, which is the same stack with a layer of HfO₂, less this stack's. The learned potential is poor for open 4f shells, so it melted Y in place of Dy, and only the DFT relaxation tells the two apart. There Dy is trivalent, with its 4f electrons held in the core, so their levels are left out of the gap.", "check_against_measurements": "This method missed its check: for six elements, differences between mean shifts were 0.32 V off, where 0.25 was allowed and predicting no change gives 0.44. That supports a large change's direction, and not its size. The other quantities are unchecked. Measured with Dy alone, in other stacks: about −0.25 V from a 1 nm cap, of which an unknown share reached the interface (Van Elshocht et al., Journal of Vacuum Science and Technology B 27, 209, 2009).", "limits": "There is no silicon channel, gate metal or fixed charge, and the layer was put at the interface by hand. The potentials have no explicit long-range electrostatics. PET-MAD's energies favour large dipoles more than r²SCAN's do, so it probably exaggerates differences between layers. The slab's free faces can set its gap. The melt's height is fixed by an assumed volume for each oxide, which the added thickness mostly repeats.", "note": "This is one small glass. Its step scatters from glass to glass by 0.6 to 1.2 V, depending on the layer, so only the mean of many is a prediction. A state's shares are as our DFT code divides it among the atoms, and another division would give other shares.", "caution": "Some of these results are doubtful; see the notes after them.", "zero_of_the_shifts": "The blank only adds HfO₂ to HfO₂, which should shift nothing, yet its vacuum step lies 0.26 ± 0.05 V from that of the stack with no layer, for an unknown cause. So the zero of these shifts is unsure by about that much, and those from the blank were mostly more negative than the measured ones. This layer's mean shift is negative from the blank and positive from the stack with no layer, so the calculation doesn't show which way it moves a threshold.", "threshold_shift_of_all_cells_V": {"mean": -0.116, "standard_error": 0.074, "cells": 128, "mean_from_the_stack_with_no_layer": 0.149}, "r2SCAN": {"vacuum_step_hafnia_less_silica_eV": -1.958, "slab_gap_eV": 4.192, "highest_filled_state_shares": {"Si": 0.0, "O": 0.96, "Hf": 0.01, "Dy": 0.01, "Ta": 0.01}, "lowest_empty_state_shares": {"Si": 0.0, "O": 0.39, "Hf": 0.61, "Dy": 0.0, "Ta": 0.0}, "threshold_shift_V": 0.125, "largest_force_left_eV_per_angstrom": 0.078, "dopants": {"Dy": {"effective_coordination_number": 5.45, "oxygen_bond_angstrom": 2.263, "share_of_its_oxygens_on_Si": 0.21, "share_of_its_oxygens_on_Hf": 0.63}, "Ta": {"effective_coordination_number": 4.92, "oxygen_bond_angstrom": 1.958, "share_of_its_oxygens_on_Si": 0.2, "share_of_its_oxygens_on_Hf": 0.55}}, "Si_O_Si_bridges": 44, "oxygens_on_one_Si": 8, "O_O_bonds": 0}, "structure_from_the_learned_potentials": {"cell_angstrom": [10.5, 10.5, 30.0], "elements": "Si O O O O Si O Si O O O O O O O O Si O O O O Si Si O Si Si Si Si O O O O O O O O O Si O O O Si Si O O O Si O Si Si Si Si O O Si O O O O O O O Si Si O O Si Si O Si O O Hf O O O Hf O O Hf O Hf Hf Hf O O O Hf Hf Hf O O O O O O O O O O O Hf O Hf Hf O O O Hf Hf O Hf O Hf O O O O O Hf Hf O O O O O Hf O O O O Hf Hf O Hf O O O O O O O Hf Hf Dy O Ta O Ta O O O O Ta Dy Dy O O O O O Dy O O O O Ta O", "tags": "111110011001101000000000011101110111111111001001100110110110101100000001212111111121211212121212122122221121111111212222212221112212211122221222111111111111111111111111", "positions_angstrom": [[1.595, 8.547, 12.748], [5.605, 3.187, 10.847], [8.042, 9.701, 13.027], [3.599, 5.642, 11.934], [4.099, 10.294, 10.67], [8.188, 0.898, 7.036], [1.486, 5.811, 5.387], [2.879, 0.427, 11.48], [2.071, 7.746, 11.429], [5.612, 6.841, 7.383], [10.018, 4.666, 8.646], [8.101, 3.25, 10.045], [7.032, 5.34, 14.342], [2.063, 1.444, 8.007], [8.781, 8.917, 10.64], [3.98, 1.221, 6.058], [5.26, 0.381, 6.629], [0.76, 6.857, 7.702], [5.217, 0.581, 8.23], [10.128, 4.132, 6.14], [8.543, 2.496, 7.362], [6.962, 6.324, 8.182], [1.515, 7.2, 6.296], [6.756, 0.891, 6.224], [4.861, 9.972, 9.338], [2.189, 6.12, 11.37], [9.365, 2.35, 10.586], [7.796, 0.799, 12.907], [9.312, 0.175, 6.062], [1.178, 3.262, 13.562], [7.2, 5.044, 11.829], [3.609, 1.792, 12.035], [3.102, 7.544, 6.51], [10.493, 8.788, 12.691], [5.342, 3.347, 13.465], [2.351, 10.002, 12.713], [6.289, 9.436, 9.934], [0.225, 4.181, 12.63], [1.668, 0.41, 10.371], [10.156, 1.555, 9.399], [6.483, 5.354, 9.416], [5.159, 2.357, 12.203], [1.259, 4.335, 6.1], [4.125, 8.691, 8.645], [1.761, 5.68, 9.874], [7.865, 5.227, 7.316], [2.407, 1.551, 6.377], [8.463, 7.121, 12.73], [8.05, 5.596, 13.104], [0.943, 5.465, 8.523], [9.067, 4.085, 7.395], [7.767, 9.148, 9.378], [6.255, 1.15, 12.48], [0.387, 9.993, 7.926], [8.948, 8.607, 12.245], [8.142, 1.468, 14.365], [1.448, 0.438, 5.681], [8.782, 1.349, 11.723], [8.661, 0.966, 18.909], [7.754, 7.709, 8.615], [10.428, 3.341, 11.289], [8.077, 10.421, 8.381], [6.839, 4.193, 10.497], [1.56, 6.885, 15.425], [0.643, 8.482, 5.743], [5.111, 9.277, 6.304], [0.287, 9.986, 6.303], [4.492, 8.036, 7.188], [2.027, 2.975, 5.643], [0.948, 0.635, 8.927], [1.867, 4.512, 7.603], [1.22, 5.284, 15.426], [8.399, 9.789, 23.075], [0.598, 9.566, 20.404], [4.518, 9.782, 24.561], [0.308, 7.36, 18.639], [9.89, 0.799, 20.509], [4.822, 7.696, 14.86], [6.086, 1.021, 18.758], [1.946, 6.296, 19.456], [3.465, 1.15, 18.643], [4.606, 8.124, 20.389], [0.564, 1.028, 24.172], [1.946, 9.949, 18.819], [7.284, 1.04, 22.791], [8.405, 8.072, 19.039], [8.593, 6.3, 21.003], [5.816, 1.035, 24.185], [4.367, 4.45, 17.108], [3.156, 6.273, 23.08], [3.404, 9.95, 20.836], [1.709, 9.775, 24.599], [5.789, 6.398, 20.281], [4.518, 6.277, 24.562], [3.363, 6.297, 20.997], [1.711, 6.272, 24.599], [3.691, 4.55, 15.222], [6.964, 6.289, 24.613], [1.714, 2.774, 24.598], [0.252, 7.76, 15.808], [4.568, 4.532, 22.597], [0.567, 8.026, 24.176], [4.565, 1.03, 22.6], [0.566, 4.525, 24.175], [2.24, 2.912, 19.16], [5.989, 2.803, 20.643], [4.522, 2.784, 24.554], [8.469, 6.747, 16.806], [7.407, 2.762, 18.976], [9.839, 7.945, 20.501], [2.937, 1.604, 15.35], [4.817, 1.014, 20.414], [5.196, 6.312, 17.064], [9.722, 4.691, 20.503], [9.811, 1.04, 22.588], [3.394, 2.807, 20.838], [9.816, 8.034, 22.592], [4.569, 8.025, 22.603], [9.769, 9.789, 24.546], [5.815, 4.535, 24.187], [8.402, 6.288, 23.08], [2.946, 8.063, 19.16], [7.287, 8.037, 22.795], [6.964, 2.786, 24.607], [6.961, 9.786, 24.604], [8.572, 9.763, 20.918], [4.898, 4.6, 20.477], [5.921, 9.728, 20.592], [2.038, 1.025, 22.784], [9.77, 6.283, 24.554], [8.931, 2.741, 20.842], [8.4, 2.789, 23.076], [3.154, 9.776, 23.082], [8.424, 4.545, 19.015], [7.226, 9.8, 18.965], [5.894, 4.216, 18.553], [9.813, 4.537, 22.591], [2.042, 8.024, 22.79], [7.286, 4.542, 22.796], [2.038, 4.525, 22.785], [0.636, 6.352, 20.923], [9.772, 2.785, 24.548], [5.817, 8.032, 24.189], [3.154, 2.777, 23.077], [9.344, 1.025, 16.611], [1.006, 1.407, 19.478], [9.566, 8.135, 17.232], [0.957, 5.562, 12.295], [4.454, 8.147, 16.563], [5.191, 2.614, 16.493], [0.878, 4.362, 19.368], [2.746, 7.099, 16.544], [9.313, 4.591, 13.361], [4.121, 0.942, 16.625], [7.055, 6.271, 18.384], [6.936, 3.138, 15.088], [3.13, 9.687, 17.099], [2.036, 7.611, 14.024], [5.664, 8.49, 18.329], [7.9, 2.63, 17.004], [0.378, 2.528, 16.12], [4.783, 5.635, 13.697], [8.267, 9.582, 17.0], [0.343, 9.952, 17.623], [2.624, 3.339, 17.255], [5.252, 10.138, 16.016], [1.807, 3.366, 15.354], [3.446, 4.824, 18.995]]}, "structure_after_r2SCAN": {"cell_angstrom": [10.5, 10.5, 30.0], "elements": "Si O O O O Si O Si O O O O O O O O Si O O O O Si Si O Si Si Si Si O O O O O O O O O Si O O O Si Si O O O Si O Si Si Si Si O O Si O O O O O O O Si Si O O Si Si O Si O O Hf O O O Hf O O Hf O Hf Hf Hf O O O Hf Hf Hf O O O O O O O O O O O Hf O Hf Hf O O O Hf Hf O Hf O Hf O O O O O Hf Hf O O O O O Hf O O O O Hf Hf O Hf O O O O O O O Hf Hf Dy O Ta O Ta O O O O Ta Dy Dy O O O O O Dy O O O O Ta O", "tags": "111110011001101000000000011101110111111111001001100110110110101100000001212111111121211212121212122122221121111111212222212221112212211122221222111111111111111111111111", "positions_angstrom": [[1.394, 8.769, 12.676], [5.522, 3.289, 10.777], [7.806, 9.879, 12.972], [3.416, 6.012, 11.918], [4.114, 10.359, 10.675], [8.188, 0.898, 7.036], [1.486, 5.811, 5.387], [2.866, 0.499, 11.442], [1.735, 7.968, 11.311], [5.612, 6.841, 7.383], [10.018, 4.666, 8.646], [8.016, 3.261, 9.931], [6.816, 5.56, 14.216], [2.063, 1.444, 8.007], [8.747, 9.007, 10.634], [3.98, 1.221, 6.058], [5.26, 0.381, 6.629], [0.76, 6.857, 7.702], [5.217, 0.581, 8.23], [10.128, 4.132, 6.14], [8.543, 2.496, 7.362], [6.962, 6.324, 8.182], [1.515, 7.2, 6.296], [6.756, 0.891, 6.224], [4.861, 9.972, 9.338], [1.988, 6.355, 11.318], [9.287, 2.406, 10.532], [7.682, 0.998, 12.912], [9.312, 0.175, 6.062], [1.054, 3.54, 13.487], [7.236, 5.076, 11.747], [3.508, 1.916, 11.945], [3.102, 7.544, 6.51], [10.307, 9.094, 12.745], [4.991, 3.726, 13.327], [2.293, 10.133, 12.691], [6.275, 9.426, 9.937], [0.044, 4.382, 12.557], [1.664, 0.396, 10.346], [10.158, 1.579, 9.425], [6.428, 5.396, 9.394], [4.976, 2.617, 12.165], [1.259, 4.335, 6.1], [4.125, 8.691, 8.645], [1.756, 5.733, 9.854], [7.865, 5.227, 7.316], [2.407, 1.551, 6.377], [8.313, 7.302, 12.701], [7.922, 5.765, 13.045], [0.943, 5.465, 8.523], [9.067, 4.085, 7.395], [7.748, 9.156, 9.36], [6.14, 1.529, 12.674], [0.387, 9.993, 7.926], [8.793, 8.799, 12.249], [8.099, 1.699, 14.334], [1.448, 0.438, 5.681], [8.643, 1.446, 11.678], [8.32, 1.504, 18.726], [7.754, 7.709, 8.615], [10.249, 3.47, 11.269], [8.077, 10.421, 8.381], [6.802, 4.23, 10.441], [1.29, 7.265, 15.368], [0.643, 8.482, 5.743], [5.111, 9.277, 6.304], [0.287, 9.986, 6.303], [4.492, 8.036, 7.188], [2.027, 2.975, 5.643], [0.948, 0.635, 8.927], [1.867, 4.512, 7.603], [0.924, 5.676, 15.412], [8.024, 10.37, 22.876], [0.242, 10.131, 20.212], [4.143, 10.363, 24.362], [-0.04, 7.89, 18.456], [9.542, 1.361, 20.32], [4.503, 8.198, 14.715], [5.724, 1.56, 18.519], [1.62, 6.843, 19.257], [3.131, 1.663, 18.511], [4.274, 8.676, 20.216], [0.189, 1.608, 23.973], [1.627, 10.499, 18.651], [6.909, 1.621, 22.593], [8.084, 8.638, 18.842], [8.233, 6.864, 20.789], [5.44, 1.616, 23.987], [4.127, 4.974, 16.959], [2.781, 6.854, 22.882], [3.049, 10.517, 20.674], [1.334, 10.356, 24.401], [5.444, 6.952, 20.127], [4.143, 6.858, 24.364], [3.009, 6.845, 20.808], [1.336, 6.853, 24.401], [3.41, 5.042, 15.094], [6.588, 6.87, 24.415], [1.338, 3.355, 24.4], [0.002, 8.202, 15.674], [4.193, 5.114, 22.399], [0.191, 8.607, 23.978], [4.189, 1.611, 22.401], [0.19, 5.106, 23.976], [1.898, 3.459, 18.988], [5.644, 3.333, 20.453], [4.146, 3.366, 24.356], [8.122, 7.295, 16.611], [7.102, 3.315, 18.757], [9.504, 8.509, 20.309], [2.721, 2.056, 15.264], [4.483, 1.566, 20.235], [4.963, 6.831, 16.874], [9.386, 5.263, 20.299], [9.436, 1.62, 22.389], [3.035, 3.387, 20.66], [9.44, 8.615, 22.394], [4.193, 8.606, 22.404], [9.393, 10.37, 24.347], [5.44, 5.116, 23.989], [8.026, 6.87, 22.882], [2.605, 8.624, 19.021], [6.911, 8.618, 22.596], [6.589, 3.367, 24.409], [6.586, 10.367, 24.406], [8.216, 10.334, 20.726], [4.559, 5.152, 20.303], [5.573, 10.297, 20.391], [1.662, 1.606, 22.585], [9.395, 6.864, 24.355], [8.581, 3.314, 20.639], [8.024, 3.37, 22.878], [2.779, 10.357, 22.884], [8.132, 5.093, 18.786], [6.901, 10.357, 18.754], [5.607, 4.776, 18.414], [9.438, 5.118, 22.393], [1.667, 8.605, 22.592], [6.911, 5.123, 22.598], [1.663, 5.106, 22.587], [0.292, 6.92, 20.728], [9.397, 3.366, 24.349], [5.442, 8.613, 23.991], [2.779, 3.358, 22.878], [9.103, 1.533, 16.461], [0.656, 1.965, 19.287], [9.245, 8.656, 17.032], [0.72, 5.778, 12.172], [4.166, 8.659, 16.414], [4.959, 3.125, 16.34], [0.564, 4.916, 19.199], [2.457, 7.542, 16.496], [9.182, 4.782, 13.382], [3.9, 1.449, 16.55], [6.754, 6.825, 18.248], [6.642, 3.351, 14.834], [2.853, 10.191, 16.966], [1.826, 7.804, 13.922], [5.349, 8.99, 18.18], [7.609, 3.128, 16.808], [0.177, 3.009, 16.119], [4.58, 6.077, 13.646], [7.951, 10.116, 16.821], [0.036, 10.462, 17.443], [2.448, 3.8, 17.129], [4.997, 10.614, 15.915], [1.583, 3.808, 15.281], [3.14, 5.391, 18.803]]}, "notes_on_the_results": {"known_limit": "Where our DFT code holds a lanthanide's 4f shell in the core, it uses pslibrary's PAW files with an added f projector. That projector was set by agreement with VASP, so a repeat in VASP isn't wholly independent. "}, "run_times": ["melt and quench of 2 cells with the learned potential PET-MAD, 64 runs (168 atoms): 2,017 to 6,355 s each on 4 vCPUs (AMD EPYC, Intel Xeon).", "r²SCAN relaxation in our DFT code, 128 runs (168 atoms): 111 to 1,017 s each on 16 vCPUs (AMD EPYC, Intel Xeon).", "HSE06 single point in our DFT code, 4 runs (168 atoms): 610 to 1,222 s each on 16 vCPUs (AMD EPYC, Intel Xeon)."]}